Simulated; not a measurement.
{"formula": "PbMgMnBr6", "space_group": "P-31c", "property": "altermagnetism and spin splitting", "method": {"name": "r²SCAN+U+rVV10 (U = 1.7 eV on Mn)", "program": "dft", "known_error": "Its classing of a given order agreed with a second analysis for all 137 antiferromagnets in our tests, so it is as sure as the calculated order and structure."}, "notes": ["The values leave out spin–orbit coupling.", "The remaining notes are on the crystal's structure and ground state.", "In our tests on five chlorides and bromides, the gap in r²SCAN with a U was up to 1.5 eV too narrow.", "With spin–orbit coupling a gap in r²SCAN+U+rVV10 is usually too narrow, so it needn't be nearer the real one than the gap without.", "r²SCAN+U+rVV10 can choose the wrong magnetic order, or give one to a crystal that really has none."], "values": {"is_altermagnet": false, "largest_spin_moment_within_a_sphere_μB": 4.55}, "structure": {"cell": {"a": 6.882, "c": 12.926}, "sites": [["Pb", "2b", 0, 0, 0], ["Mg", "2c", "1/3", "2/3", 0.25], ["Mn", "2d", "2/3", "1/3", 0.25], ["Br", "12i", -0.0019, 0.3619, 0.6322]], "relaxed_in": "r²SCAN+U+rVV10 (U = 1.7 eV on Mn)", "starting_structure": "a calculated one from the Alexandria database"}, "ground_state": {"method": "r²SCAN+U+rVV10", "program": "dft", "energy_above_hull_meV_per_atom": 33, "magnetic_order": "antiferromagnetic"}, "notes_on_the_results": {"notes": ["In the calculated order, spins are parallel out to 6.88 Å, and opposed in all of the Mn–Mn pairs at 7.59 Å and in all at 10.24 Å. The real crystal's pattern can be another.", "It isn't an altermagnet, since an inversion takes one spin's atoms to the other's, which makes the two spins' bands the same at every k-point. None of the orders that were searched is one."]}}